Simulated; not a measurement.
{"formula": "Rb2AgBr2Cl2", "space_group": "Pmm2", "property": "Bader charges", "method": {"name": "r²SCAN+rVV10, with Bader's analysis of the density", "program": "our DFT code", "known_error": "In our tests on over 100 crystals, our DFT code's and VASP's mean charges of an element differed by 0.01 e in the median, and by about 0.3 e at most, in perchlorates, where our DFT code's match a calculation with all the electrons."}, "notes": ["A Bader charge is not an oxidation state: in a salt it's usually smaller, and in an alloy it also counts how the atoms share the space.", "Our own script averages the atoms' charges, and gives any maximum of the density on a bond between two like atoms of a non-metal or metalloid to those atoms.", "The remaining notes are on the crystal's structure and ground state.", "Without a U, the gap in r²SCAN+rVV10 of a compound with moments on an open d shell can be several times too narrow.", "r²SCAN+rVV10 can choose the wrong magnetic order, or give one to a crystal that really has none."], "structure": {"cell": {"a": 4.252, "b": 7.535, "c": 7.539}, "sites": [["Rb", "1a", 0, 0, 0], ["Rb", "1b", 0, 0.5, 0.4571], ["Ag", "1c", 0.5, 0, 0.4834], ["Br", "2h", 0.5, 0.2415, 0.7228], ["Cl", "2h", 0.5, 0.2301, 0.2513]], "relaxed_in": "r²SCAN+rVV10", "starting_structure": "a calculated one from the Open Quantum Materials Database"}, "values": {"mean_charges_e": {"Rb": 0.86, "Ag": 0.67, "Br": -0.54, "Cl": -0.65}, "mean_basin_volumes_Å3": {"Rb": 27.4, "Ag": 23.4, "Br": 39.2, "Cl": 33.4}}, "ground_state": {"method": "r²SCAN+rVV10", "program": "our DFT code", "energy_above_hull_meV_per_atom": 50, "magnetic_order": "antiferromagnetic"}, "notes_on_the_results": {"notes": ["The basins leave out 7% of the cell, where the density is under 0.001 electrons per bohr³."]}, "run_times": {"this_property": ["Our DFT code, r²SCAN+rVV10 single point with Bader charges (14 atoms, 96 k-points, spin-polarised): 58 s on 16 vCPUs (Intel Xeon)."]}}